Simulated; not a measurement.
{"formula": "Cs2HgSn3S8", "space_group": "P2_12_12_1", "property": "relaxed structure and ground state", "method": {"name": "r²SCAN0", "program": "dft", "in_general": "The crystal is relaxed with density functional theory in a plane-wave PAW code, using r²SCAN0, a hybrid of r²SCAN with a quarter of exact exchange, with spin. DFT starts from a learned potential's guess (PET-MAD or PET-OMat) where that lies near the starting structure, and from the starting structure too where the guess goes far. A few collinear magnetic orders are tried wherever a moment survives, and the relaxation keeps the starting symmetry unless such an order lowers it. All this is at 0 K, for perfectly ordered crystals, without zero-point energy, spin–orbit coupling, a Hubbard U or long-range dispersion forces. Here r²SCAN relaxes each crystal first and searches its magnetic orders. r²SCAN0 then relaxes it again on a coarser k-mesh, and its energy is corrected to the usual mesh by the change that r²SCAN shows between the two. In HSE06, where we tested it, that leaves an error of about 2 meV per atom in an insulator, and up to 20 in a metal. Where both functionals give a crystal no moments and a gap of over 0.15 eV, and r²SCAN shows that the coarser mesh displaces its structure, that is corrected in the same way.", "caveats": ["r²SCAN0 is meant for wide gaps. In our tests, those that it put under 5 eV were 0.8 eV too wide on average."]}, "structure": {"cell": {"a": 7.763, "b": 12.788, "c": 18.037}, "sites": [["Cs", "4a", 0.2339, 0.1949, 0.1592], ["Cs", "4a", 0.2451, 0.1388, 0.5549], ["Hg", "4a", 0.0307, 0.9986, 0.3501], ["Sn", "4a", 0.0197, 0.4785, 0.6519], ["Sn", "4a", 0.2306, 0.434, 0.9844], ["Sn", "4a", 0.2316, 0.4541, 0.3204], ["S", "4a", -0.0047, 0.0931, 0.7401], ["S", "4a", 0.0096, 0.6054, 0.5509], ["S", "4a", 0.0228, 0.8898, 0.2306], ["S", "4a", 0.0287, 0.8788, 0.4633], ["S", "4a", 0.2244, 0.8706, 0.8535], ["S", "4a", 0.2294, 0.622, 0.1556], ["S", "4a", 0.2374, 0.6156, 0.9458], ["S", "4a", 0.2367, 0.6351, 0.3603]], "relaxed_in": "r²SCAN0", "starting_structure": "a measured one from the Crystallography Open Database", "before_relaxation": {"space_group": "P2_12_12_1", "cell": {"a": 7.667, "b": 12.341, "c": 17.901}, "sites": [["Cs", "4a", 0.2379, 0.1837, 0.1593], ["Cs", "4a", 0.2458, 0.1368, 0.5541], ["Hg", "4a", 0.0301, 0.9951, 0.3503], ["Sn", "4a", 0.0148, 0.4811, 0.6516], ["Sn", "4a", 0.231, 0.4269, 0.9842], ["Sn", "4a", 0.2344, 0.4534, 0.3196], ["S", "4a", 0.0041, 0.0988, 0.7388], ["S", "4a", 0.0041, 0.6121, 0.5509], ["S", "4a", 0.0246, 0.8854, 0.2294], ["S", "4a", 0.0326, 0.871, 0.4628], ["S", "4a", 0.2288, 0.8666, 0.854], ["S", "4a", 0.231, 0.6222, 0.1593], ["S", "4a", 0.2383, 0.6161, 0.9473], ["S", "4a", 0.2402, 0.6425, 0.3586]]}}, "values": {"volume_Å3_per_atom": 31.97, "density_g_per_cm3": 4.0, "formation_energy_eV_per_atom": -0.78, "band_gap_eV": 3.8, "least_direct_gap_eV": 3.8, "magnetic_order": "none"}, "measured": ["Measured at an unlisted temperature: a = 7.667 Å, b = 12.341 Å and c = 17.901 Å (Morris et al., Chemistry of Materials, 2013; COD 4001814). The relaxed volume is 5.7% larger. In the measured cell, the relaxed fractional coordinates put every atom within 0.15 Å of its measured place. One Cs atom's nearest Cs in the measured crystal lies at 4.38 Å, and in the relaxed one those two lie 4.67 Å apart. Either the calculation or the measurement may be at fault, since published coordinates are often much less sure than the cell."], "notes_on_the_results": {"notes": ["Relaxed Cs₂HgSn₃S₈: space group P2_12_12_1, 56 atoms in the primitive cell, 31.97 Å³ per atom, 4.00 g/cm³", "Neighbours: Cs1 has 11 S at 3.62 to 4.49 Å, 2 Sn at 4.39 and 4.41 Å and 1 Hg at 4.40 Å [1 more S at 5.00 Å]. Cs2 has 9 S at 3.56 to 4.20 Å [1 more S at 4.98 Å]. Hg has 4 S at 2.53 to 2.57 Å [HgS₄ tetrahedron, angles 101 to 113°]. Sn1, Sn2 and Sn3 have 4 S at 2.33 to 2.44 Å [SnS₄, with angles of 94 to 118°]. S1 and S8 have 2 Sn at 2.40 to 2.44 Å (86 to 100° apart) and 2 Cs at 3.75 to 4.20 Å. S2 and S7 have 2 Sn at 2.40 to 2.44 Å (85 to 102° apart) and 3 Cs at 3.71 to 4.39 Å. S3 and S5 have 1 Sn at 2.33 to 2.35 Å, 1 Hg at 2.53 to 2.57 Å (Sn–S–Hg 99 to 103°) and 2 Cs at 3.62 to 3.76 Å. S4 has 1 Sn at 2.33 Å, 1 Hg at 2.55 Å (Sn–S–Hg 98°) and 3 Cs (1 at 3.82, 1 at 4.08 and 1 at 4.10 Å). S6 has 1 Sn at 2.33 Å, 1 Hg at 2.56 Å (Sn–S–Hg 108°) and 1 Cs at 3.56 Å. The shortest Sn–Sn distance is 3.30 Å and Hg–Sn 3.70 Å.", "Formation energy: −0.780 eV per atom, from bcc Cs (space group Im-3m), bcc Hg (space group Im-3m; r²SCAN0 puts this form 18 meV per atom lower than α-Hg), grey Sn (space group Fd-3m) and orthorhombic S₈ (space group Fddd).", "Magnetism: no moments.", "r²SCAN had relaxed the crystal to 32.10 Å³ per atom.", "Band gap (r²SCAN0): 3.80 eV, direct, at Γ. On this structure r²SCAN's gap is 2.28 eV, and direct. r²SCAN0 is meant for wide gaps. In our tests, those that it put under 5 eV were 0.8 eV too wide on average."]}, "run_times": {"this_calculation": ["The learned potential PET-MAD, first guess at the structure, which DFT may not use (56 atoms): 11 s on 4 vCPUs (Intel Xeon).", "r²SCAN single point, 3 runs (56 atoms): from 32 s (6 k-points, spin-polarised) to 86 s (30 k-points) on 16 vCPUs (AMD EPYC), summing to 2.6 min.", "r²SCAN single point (56 atoms, 4 k-points): 59 s on 4 vCPUs (Intel Xeon).", "r²SCAN relaxation (56 atoms, 6 k-points, 7 steps): 66 s on 16 vCPUs (Intel Xeon).", "r²SCAN0 relaxation (56 atoms, 4 k-points, 7 steps): 5.0 min on 32 vCPUs (AMD EPYC).", "r²SCAN single point with band energies, 2 runs (56 atoms, 6 k-points): 2.8 min (bands at 15 k-points) and 3.6 min (bands at 27 k-points) on 16 vCPUs (Intel Xeon).", "r²SCAN0 single point with band energies (56 atoms, 4 k-points, bands at 2 k-points): 2.9 min on 32 vCPUs (AMD EPYC).", "Together these used 6.9 vCPU-hours."]}}